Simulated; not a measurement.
{"formula": "Ag2TiV2S6", "space_group": "C2/m", "property": "refractive index and optical absorption", "method": {"name": "r²SCAN by independent particles, moved to HSE06's gap, without excitons, local fields, phonons or spin–orbit coupling", "program": "dft", "known_error": "We have no test on magnets, and in our tests on 54 other crystals with direct gaps over 1.2 eV, it missed the refractive index measured below the gap by 3% on average."}, "notes": ["HSE06 can open a false gap in a magnetic chalcogenide, pnictide or intermetallic compound of V, Cr, Fe, Co or Ni that is really a metal, or make a real gap far too wide: in one of our tests three times the measured one.", "The onsets share the error of HSE06's gap. In our tests on 44 magnetic insulators of 3d metals, HSE06 missed the measured gap, mostly an edge of absorption, by 0.7 eV on average, and was usually too wide.", "The remaining notes are on the crystal's structure and ground state.", "r²SCAN can choose the wrong magnetic order, or give one to a crystal that really has none."], "caution": "Some of these results are doubtful; see the notes after them.", "structure": {"cell": {"a": 5.962, "b": 10.366, "c": 7.659, "beta": 105.99}, "sites": [["Ag", "4g", 0, 0.1748, 0], ["Ti", "2c", 0, 0, 0.5], ["V", "4h", 0, 0.3536, 0.5], ["S", "4i", 0.403, 0, 0.6985], ["S", "8j", 0.0985, 0.1714, 0.3198]], "relaxed_in": "r²SCAN", "starting_structure": "a calculated one from the Alexandria database"}, "values": {"refractive_index_at_long_wavelengths": 3.69, "electronic_permittivity": 13.6, "refractive_index_at_589_nm": 2.81, "refractive_index_at_589_nm_by_polarisation": {"nearly perpendicular to the bc plane": 2.59, "along b": 2.91, "at 4° from c": 3.08}, "birefringence_at_long_wavelengths": 1.484, "birefringence_at_589_nm": 0.486, "abbe_number": null, "onset_of_direct_absorption_at_1_per_μm_eV": 0.7, "onset_above_band_gap_eV": 0.09, "onset_of_direct_absorption_at_10_per_μm_eV": 0.86, "direct_absorption_at_589_nm_per_μm": 21, "efficiency_of_an_ideal_solar_cell_0.5_μm_thick_by_direct_absorption_percent": 18.3}, "ground_state": {"method": "r²SCAN", "program": "dft", "energy_above_hull_meV_per_atom": 20, "magnetic_order": "antiferromagnetic", "kind_of_order_is_decided_in_this_method": false}, "notes_on_the_results": {"notes": ["Every transition is moved up by 0.43 eV, which makes the least direct gap 0.61 eV, as in HSE06. That is also its band gap.", "The transition across r²SCAN's least direct gap is weak: its Kane energy 2|p|²/m is 0.02 eV, as a mean over polarisations. No transition at that point up to 3.0 eV higher has a mean Kane energy of 1 eV.", "Some polarisation reaches 1 per μm at 0.61 eV, and at 0.95 eV all of them do, a spread of 0.34 eV. The first polarisation lies along b and the last nearly perpendicular to the ab plane, 90° apart. In between, the strongest absorption falls back to 1.2 per μm, at 0.76 eV.", "Up to 8 eV, the mean ε₂, smoothed by 0.1 eV, has peaks of 13 at 1.0 eV, 8.5 at 3.0 eV and 9.6 at 4.8 eV.", "Light of 589 nm lies above the direct gap, so the index there is the real part of a complex one, which we haven't tested and which can change fast with the wavelength. The mean index rises by 0.1569 from 656 to 486 nm, for an Abbe number of 11.5, which doesn't count, since the crystal absorbs at or near those wavelengths.", "Sunlight (AM1.5G) offers 62.0 mA/cm² above the band gap of 0.61 eV, of which a film 500 nm thick on a mirror, with no reflection at its front, absorbs 59.1. With only the radiative loss of a perfect absorber with that gap, a film's efficiency would be 18.3%. That is as uncertain as the absorption near the edge.", "The shift exceeds the gap that it corrects, so the strength of the absorption near the edge is uncertain. Where that absorption is strong, the index is uncertain too, even at long wavelengths. In a magnet one shift for all transitions is crude, and those within an ion's own shell, which colour many such crystals, are missing.", "The remaining notes are on the crystal's structure and ground state.", "The magnetic order is undecided, since the lowest states are too close to rank with confidence.", "Calculated moments can open a gap as narrow as this crystal's in one that is really a metal, as r²SCAN's do in TaSe₂, though a real gap may also be wider."]}, "run_times": {"this_property": ["HSE06 single point with band energies, 2 runs (22 atoms, 24 k-points, spin-polarised): 2.4 min (bands at 5 k-points) and 3.6 min (bands at 8 k-points) on 16 vCPUs (AMD EPYC).", "PBEsol+U single point, 6 runs (22 atoms, 9 k-points, spin-polarised): 11 to 59 s each on 4 vCPUs (AMD EPYC), summing to 2.9 min.", "PBEsol+U search for the lowest filling of the orbitals (22 atoms, 9 k-points, spin-polarised, light settings): 2.5 min on 4 vCPUs (AMD EPYC).", "HSE06 single point with band energies (22 atoms, 24 k-points, bands at 8 k-points, spin-polarised): 8.4 min on 32 vCPUs (AMD EPYC).", "r²SCAN single point with independent-particle optics, 2 runs (22 atoms, 225 k-points, spin-polarised): 2.6 min (1 k-point for the optics, 57 empty bands) and 68 min (117 empty bands, k·p interpolation between the k-points) on 16 vCPUs (AMD EPYC).", "Together these used 25 vCPU-hours."]}}